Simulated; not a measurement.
{"formula": "MnCo3As4", "space_group": "P2/m", "property": "orbital make-up of the electronic states", "method": {"name": "r²SCAN, with Löwdin's projections of the states", "program": "our DFT code", "known_error": "In our tests on 61 crystals, our DFT code and VASP agreed within 0.05 eV on a centre and 1 point on a share nine times in ten, but another choice of orbitals often changes a share by 10 to 60% of itself, and typically moves a centre by 0.1 eV, or by 0.3 for an early metal's d and 0.7 for a metal's p."}, "notes": ["Our DFT code projects the states on free atoms' orbitals, made orthogonal by Löwdin's method, and our own script averages over energy, so counts and shares are approximate.", "A shell's centre is the mean energy of the middle 80% of its filled states, over all its element's atoms, and its marks are the means around their 10% and 90% points. Its count includes its share of the bonds, so a formally empty shell has one too.", "Energies are from the Fermi level, and states are counted down to −12 eV, or −17 for As 4s and As 4p. A shell may have gaps between its marks, so its centre is a mean and needn't be a level. Weight in a distant band can pull a mark far out, and the centre too.", "Densities of states are of both spins, and are converged to about 5%, except beside narrow peaks and in dips. Those at the Fermi level are averaged over about 0.1 eV, so beside a steep edge they take in its tail.", "The rest of the states lies in shells that aren't named, such as most elements' outer s, or in no orbital, as between the atoms. Most metals' empty p shells aren't projected on, so their neighbours' counts and shares take in part of that weight.", "The remaining notes are on the crystal's structure and ground state.", "r²SCAN puts the magnetic metals Cr, Fe and Co too low in energy beside many of their compounds, so one that has been made can seem unstable, most of all where that element is among its competing phases.", "r²SCAN can give a metal moments that are too large, or that the real one lacks, and can choose the wrong order."], "caution": "The crystal's structure or ground state is in some doubt; see the notes after the results.", "structure": {"cell": {"a": 5.144, "b": 3.639, "c": 6.24, "beta": 90.21}, "sites": [["Mn", "1a", 0, 0, 0], ["Co", "1d", 0.5, 0, 0], ["Co", "1f", 0, 0.5, 0.5], ["Co", "1h", 0.5, 0.5, 0.5], ["As", "2m", 0.2652, 0, 0.6546], ["As", "2n", 0.2784, 0.5, 0.1724]], "relaxed_in": "r²SCAN", "starting_structure": "a calculated one from the Open Quantum Materials Database"}, "values": {"filled_shells": {"Mn 3d": {"electrons_per_atom": 5.6, "centre_eV": -3.4, "lower_mark_eV": -5.2, "upper_mark_eV": -1.4}, "Co 3d": {"electrons_per_atom": 7.9, "centre_eV": -2.15, "lower_mark_eV": -4.4, "upper_mark_eV": -0.8}, "As 4s": {"electrons_per_atom": 1.7, "centre_eV": -11.77, "lower_mark_eV": -13.4, "upper_mark_eV": -7.5}, "As 4p": {"electrons_per_atom": 3.7, "centre_eV": -4.21, "lower_mark_eV": -6.8, "upper_mark_eV": -1.5}}, "states_at_the_fermi_level_per_eV_per_atom": 0.4, "mean_states_per_eV_per_atom_in_ranges_from_the_fermi_level": {"−1.5 to 0 eV": 0.9, "−0.3 to 0 eV": 0.43, "0 to 0.3 eV": 0.46, "0 to 1.5 eV": 0.59}, "shares_at_the_fermi_level_percent": {"Co 3d": 49, "As 4p": 31, "Mn 3d": 10, "As 4s": 5, "the rest": 4}, "states_at_the_fermi_level_per_eV_per_atom_of_its_element": {"Mn 3d": 0.31, "Co 3d": 0.53, "As 4s": 0.043, "As 4p": 0.25}}, "ground_state": {"method": "r²SCAN", "program": "our DFT code", "energy_above_hull_meV_per_atom": 62, "magnetic_order": "ferromagnetic"}, "notes_on_the_results": {"notes": ["Within 1.5 eV of the Fermi level the density of states, per eV and atom and averaged over about 0.1 eV, is highest (1.55) at −1.20 eV. Within 1.5 eV of the Fermi level it is lowest (0.40) at −0.05 eV.", "The remaining notes are on the crystal's structure and ground state.", "The crystal's relaxation moved far from the starting structure.", "The crystal's relaxation began in space group Pm with 8 atoms in the primitive cell, and ended within 0.03 Å of the higher symmetry of space group P2/m."]}, "run_times": {"this_property": ["Our DFT code, r²SCAN single point with density of states (8 atoms, 420 k-points, 2,574-point k-mesh for the density of states, spin-polarised): 2.7 min on 16 vCPUs (AMD EPYC)."]}}